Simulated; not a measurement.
{"formula": "BaAgScSe2S", "space_group": "Cmcm", "property": "band gap under pressure", "method": {"name": "r²SCAN, from cells of slightly less and more volume with the shape and atoms relaxed, at 0 K", "program": "dft", "known_error": "In our tests of r²SCAN on nine mostly stiff crystals without moments, the gap's dE/d ln V was on average 1.0 eV from the measured one and its dE/dP 7 meV per GPa, though a soft crystal's error per GPa can be many times that."}, "notes": ["The remaining notes are on the crystal's structure and ground state.", "r²SCAN puts Cu's and Ag's filled d levels too high, so such a compound's gap is typically 0.6 to 1.1 eV too narrow, and can close."], "caution": "Some of these results are doubtful; see the notes after them.", "values": {"gap_slope_with_pressure_meV_per_GPa": -27.7, "gap_slope_with_log_volume_eV": 1.5, "least_direct_gap_slope_with_log_volume_eV": 0.96, "hydrostatic_bulk_modulus_GPa": 54.3}, "structure": {"cell": {"a": 4.128, "b": 13.906, "c": 10.249}, "sites": [["Ag", "4c", 0, 0.47, 0.25], ["Ba", "4c", 0, 0.7429, 0.25], ["Sc", "4a", 0, 0, 0], ["Se", "8f", 0, 0.3674, 0.0411], ["S", "4c", 0, 0.0711, 0.25]], "relaxed_in": "r²SCAN", "starting_structure": "a calculated one from the Open Quantum Materials Database"}, "ground_state": {"method": "r²SCAN", "program": "dft", "energy_above_hull_meV_per_atom": 35, "band_gap_eV": 1.29, "magnetic_order": "none"}, "notes_on_the_results": {"notes": ["With 2% less and more volume (steps of 0.02 in ln V), and the shape and atoms relaxed, the pressure changes by +1.14 and −1.04 GPa, which is a bulk modulus of 54.3 GPa. Each 1% of volume changes a by 0.30%, b by 0.41% and c by 0.29%.", "The r²SCAN gap changes by −30 meV when squeezed and by +30 meV when stretched, so dE/d ln V is 1.50 eV and dE/dP is −27.7 meV per GPa.", "The least direct gap changes by −19 meV when squeezed and by +19 meV when stretched, so its dE/d ln V is 0.96 eV and its dE/dP is −17.7 meV per GPa.", "A slope of under 1 eV in the volume is within the method's error, so even its sign is unsure."]}, "run_times": {"this_property": ["r²SCAN relaxation in a fixed cell, 6 runs (12 atoms, 144 k-points): from 8 s (1 step) to 22 s (5 steps) on 16 vCPUs (AMD EPYC), summing to 97 s.", "r²SCAN single point with band energies, 3 runs (12 atoms, 48 k-points): from 15 s (bands at 31 k-points) to 23 s (bands at 54 k-points) on 4 vCPUs (AMD EPYC), summing to 54 s.", "Together these used 29 vCPU-minutes."]}}